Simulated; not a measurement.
{"material": "amorphous SiO₂/largely crystalline HfO₂ with an oxide layer of 75% Dy and 25% Sn", "family": "dipole layers between amorphous silica and largely crystalline hafnia", "design": {"dopant": "Dy", "codopant": "Sn", "share": 25}, "added_cations_1e14_per_cm2": {"Dy": 5.44, "Sn": 1.81}, "method": "Learned potentials made this structure. NEP89 quenched the two films, and PET-MAD relaxed them, and then, with every mass set to 25 u, melted the middle of the stack at 5000 K, held it at 3200 K for 4.5 ps, cooled it to 1400 K in 9 ps and then to 100 K, and relaxed it. r²SCAN in our DFT code at 500 eV (PAW, Γ point, dipole correction) then relaxed it for up to 12 steps, towards 0.12 eV/Å. Atoms tagged 0 stayed where the potentials put them, and those tagged 2 moved as one body. The undoped stacks' and crystalline oxides' values were calculated beforehand in our DFT code, with the same PAW files. A threshold shift is the vacuum step of a blank, which is the same stack with a layer of HfO₂, less this stack's. The learned potential is poor for open 4f shells, so it melted Y in place of Dy, and only the DFT relaxation tells the two apart. There Dy is trivalent, with its 4f electrons held in the core, so their levels are left out of the gap.", "check_against_measurements": "This method missed its check: for six elements, differences between mean shifts were 0.32 V off, where 0.25 was allowed and predicting no change gives 0.44. That supports a large change's direction, and not its size. The other quantities are unchecked. Measured with Dy alone, in other stacks: about −0.25 V from a 1 nm cap, of which an unknown share reached the interface (Van Elshocht et al., Journal of Vacuum Science and Technology B 27, 209, 2009). No measured shift was compared for Sn.", "limits": "There is no silicon channel, gate metal or fixed charge, and the layer was put at the interface by hand. The potentials have no explicit long-range electrostatics. PET-MAD's energies favour large dipoles more than r²SCAN's do, so it probably exaggerates differences between layers. The slab's free faces can set its gap. The melt's height is fixed by an assumed volume for each oxide, which the added thickness mostly repeats.", "note": "This is one small glass. Its step scatters from glass to glass by 0.6 to 1.2 V, depending on the layer, so only the mean of many is a prediction. A state's shares are as our DFT code divides it among the atoms, and another division would give other shares.", "caution": "Some of these results are doubtful; see the notes after them.", "zero_of_the_shifts": "The blank only adds HfO₂ to HfO₂, which should shift nothing, yet its vacuum step lies 0.26 ± 0.05 V from that of the stack with no layer, for an unknown cause. So the zero of these shifts is unsure by about that much, and those from the blank were mostly more negative than the measured ones. This layer's mean shift is negative from the blank and positive from the stack with no layer, so the calculation doesn't show which way it moves a threshold.", "threshold_shift_of_all_cells_V": {"mean": -0.245, "standard_error": 0.073, "cells": 123, "mean_from_the_stack_with_no_layer": 0.01}, "r2SCAN": {"vacuum_step_hafnia_less_silica_eV": -0.336, "slab_gap_eV": 2.886, "highest_filled_state_shares": {"O": 0.94, "Si": 0.0, "Hf": 0.03, "Dy": 0.02, "Sn": 0.0}, "lowest_empty_state_shares": {"O": 0.6, "Si": 0.02, "Hf": 0.03, "Dy": 0.02, "Sn": 0.33}, "threshold_shift_V": -0.549, "largest_force_left_eV_per_angstrom": 0.272, "dopants": {"Dy": {"effective_coordination_number": 5.08, "oxygen_bond_angstrom": 2.248, "share_of_its_oxygens_on_Si": 0.52, "share_of_its_oxygens_on_Hf": 0.52}, "Sn": {"effective_coordination_number": 4.37, "oxygen_bond_angstrom": 1.986, "share_of_its_oxygens_on_Si": 0.38, "share_of_its_oxygens_on_Hf": 0.5}}, "Si_O_Si_bridges": 42, "oxygens_on_one_Si": 12, "O_O_bonds": 0}, "structure_from_the_learned_potentials": {"cell_angstrom": [10.5, 10.5, 29.0], "elements": "O Si O O O O Si O O O Si O O Si O O Si Si Si O O Si O O O Si Si O Si O O O Si O O Si Si O O Si O Si O Si O O O O Si Si O O Si O O Si O O Si O O O O O O O Si O O O Si O O O Hf O O O O O Hf O O Hf O O Hf O O O Hf O O O Hf O O O Hf O Hf O O O O O O O O O O O Hf O O Hf Hf Hf O O Hf O O Hf Hf Hf Hf Hf Hf Hf O O O Hf Hf Hf O O O O O O Hf O Dy O O O Dy O O O Dy O O O O Sn O Sn O Dy Dy Dy O", "tags": "010010001011001101110100101100110100100110001000000100100001011101101111112212221112112212212112212111222112122222112122222121222111111121111212111111111111111111111", "positions_angstrom": [[7.891, 5.193, 6.283], [9.242, 2.095, 10.681], [6.822, 0.282, 8.013], [1.609, 0.13, 7.963], [2.215, 1.103, 10.047], [0.536, 1.276, 5.842], [8.693, 3.921, 6.947], [8.406, 7.182, 7.984], [8.929, 2.994, 15.037], [0.491, 7.145, 7.876], [8.757, 4.836, 10.007], [7.903, 1.754, 9.817], [2.058, 3.404, 5.333], [9.74, 7.282, 8.923], [9.735, 6.105, 10.004], [8.524, 9.106, 12.039], [4.563, 2.6, 8.222], [9.28, 4.522, 15.245], [3.315, 4.716, 11.546], [7.29, 5.22, 10.492], [5.439, 8.671, 7.716], [10.02, 8.868, 11.388], [3.94, 5.146, 5.194], [1.858, 6.798, 5.604], [5.203, 6.517, 9.578], [4.308, 0.776, 5.893], [5.946, 5.999, 10.919], [10.496, 7.428, 12.037], [6.03, 9.64, 8.866], [7.02, 7.79, 5.81], [3.032, 9.881, 16.361], [4.741, 10.244, 9.686], [7.302, 1.797, 8.279], [9.873, 8.666, 9.776], [4.41, 7.724, 5.448], [0.564, 7.515, 6.28], [4.617, 10.278, 13.225], [9.622, 7.086, 5.652], [4.414, 2.258, 5.144], [3.821, 0.874, 10.335], [9.659, 1.45, 12.092], [1.221, 1.483, 8.766], [6.127, 2.892, 8.319], [3.434, 6.524, 5.93], [4.961, 4.976, 11.709], [3.928, 3.719, 7.267], [5.436, 10.142, 5.536], [4.317, 1.161, 7.484], [8.194, 6.815, 6.404], [3.628, 3.622, 5.678], [8.135, 2.38, 6.995], [8.327, 8.745, 17.795], [0.884, 2.815, 6.262], [3.536, 6.479, 7.54], [10.362, 1.676, 9.553], [1.424, 10.497, 6.341], [8.848, 4.271, 8.508], [2.868, 0.084, 5.605], [5.616, 8.594, 6.099], [9.343, 3.69, 10.965], [0.703, 9.109, 6.023], [6.427, 7.286, 11.855], [3.696, 0.452, 11.93], [6.941, 9.04, 10.033], [10.112, 3.799, 6.174], [4.268, 2.344, 9.803], [3.583, 6.503, 9.224], [1.507, 2.741, 7.778], [2.894, 7.668, 10.11], [6.055, 9.876, 12.51], [6.95, 8.821, 11.647], [3.026, 5.107, 9.956], [10.097, 0.865, 20.142], [4.582, 0.904, 18.088], [10.071, 0.597, 22.326], [8.324, 9.98, 22.04], [8.338, 0.852, 18.234], [6.572, 9.658, 23.851], [8.322, 7.257, 21.847], [8.319, 2.007, 21.84], [9.964, 4.939, 18.422], [8.058, 5.609, 15.384], [6.552, 3.346, 20.102], [4.82, 8.511, 23.428], [9.957, 6.109, 20.133], [1.308, 1.528, 14.358], [1.32, 8.513, 23.432], [1.32, 4.734, 22.042], [3.311, 6.44, 16.214], [4.82, 9.982, 22.037], [8.32, 3.258, 23.426], [5.032, 3.604, 18.086], [8.321, 4.732, 22.04], [5.019, 6.086, 18.213], [8.293, 7.586, 19.741], [3.072, 1.966, 23.796], [3.075, 7.217, 23.804], [6.532, 8.594, 19.818], [6.571, 5.846, 22.331], [2.789, 3.759, 16.339], [10.09, 10.124, 18.198], [1.427, 0.95, 18.111], [4.818, 4.733, 22.041], [6.567, 7.218, 23.799], [6.57, 1.966, 23.794], [8.184, 6.239, 18.081], [9.981, 8.623, 19.826], [4.817, 7.258, 21.844], [4.546, 8.675, 17.984], [4.818, 2.007, 21.84], [10.067, 1.965, 23.799], [1.32, 9.982, 22.039], [3.07, 0.597, 22.325], [1.317, 7.26, 21.85], [10.057, 10.456, 16.29], [8.33, 2.181, 19.687], [8.322, 8.51, 23.43], [3.312, 4.898, 17.968], [3.069, 9.659, 23.852], [1.317, 2.01, 21.842], [4.819, 3.258, 23.426], [10.072, 9.657, 23.855], [10.068, 7.215, 23.808], [1.332, 7.407, 19.69], [10.07, 5.848, 22.334], [1.37, 2.098, 19.765], [1.319, 3.26, 23.428], [6.572, 0.595, 22.324], [3.069, 5.848, 22.333], [6.578, 4.755, 18.701], [1.295, 8.796, 18.184], [3.082, 0.854, 20.206], [1.37, 5.806, 18.339], [4.081, 8.24, 15.924], [4.763, 7.44, 19.726], [4.785, 2.221, 19.64], [6.57, 4.406, 23.854], [6.616, 6.087, 20.242], [10.211, 5.12, 13.967], [10.313, 3.358, 19.571], [10.384, 4.801, 16.426], [10.07, 4.405, 23.856], [2.973, 9.984, 18.496], [3.068, 4.406, 23.856], [2.024, 5.273, 14.854], [1.452, 7.387, 14.39], [2.682, 3.304, 11.982], [3.043, 8.61, 20.02], [2.978, 1.498, 15.822], [0.771, 9.769, 11.881], [2.897, 3.359, 19.368], [6.495, 0.888, 20.115], [1.476, 1.524, 12.228], [6.079, 8.173, 15.887], [3.897, 8.873, 13.704], [8.844, 8.276, 14.838], [2.705, 5.778, 12.657], [10.075, 7.11, 13.932], [4.535, 0.867, 14.38], [7.83, 7.404, 16.328], [3.155, 6.095, 20.132], [9.682, 1.064, 14.613], [6.479, 10.123, 18.276], [2.343, 7.917, 12.234], [8.26, 3.697, 18.238]]}, "structure_after_r2SCAN": {"cell_angstrom": [10.5, 10.5, 29.0], "elements": "O Si O O O O Si O O O Si O O Si O O Si Si Si O O Si O O O Si Si O Si O O O Si O O Si Si O O Si O Si O Si O O O O Si Si O O Si O O Si O O Si O O O O O O O Si O O O Si O O O Hf O O O O O Hf O O Hf O O Hf O O O Hf O O O Hf O O O Hf O Hf O O O O O O O O O O O Hf O O Hf Hf Hf O O Hf O O Hf Hf Hf Hf Hf Hf Hf O O O Hf Hf Hf O O O O O O Hf O Dy O O O Dy O O O Dy O O O O Sn O Sn O Dy Dy Dy O", "tags": "010010001011001101110100101100110100100110001000000100100001011101101111112212221112112212212112212111222112122222112122222121222111111121111212111111111111111111111", "positions_angstrom": [[7.891, 5.193, 6.283], [9.231, 2.09, 10.628], [6.822, 0.282, 8.013], [1.609, 0.13, 7.963], [2.237, 1.147, 10.006], [0.536, 1.276, 5.842], [8.693, 3.921, 6.947], [8.406, 7.182, 7.984], [8.653, 2.903, 14.302], [0.491, 7.145, 7.876], [8.767, 4.829, 10.014], [7.876, 1.767, 9.813], [2.058, 3.404, 5.333], [9.74, 7.282, 8.923], [9.732, 6.111, 10.012], [8.479, 9.279, 11.977], [4.563, 2.6, 8.222], [8.839, 4.43, 14.69], [3.291, 4.726, 11.512], [7.283, 5.144, 10.503], [5.439, 8.671, 7.716], [9.952, 8.96, 11.32], [3.94, 5.146, 5.194], [1.858, 6.798, 5.604], [5.214, 6.482, 9.581], [4.308, 0.776, 5.893], [5.957, 5.966, 10.926], [10.379, 7.551, 12.028], [6.03, 9.64, 8.866], [7.02, 7.79, 5.81], [2.512, 9.616, 15.893], [4.747, 10.263, 9.676], [7.302, 1.797, 8.279], [9.816, 8.692, 9.72], [4.41, 7.724, 5.448], [0.564, 7.515, 6.28], [4.519, 10.18, 13.134], [9.622, 7.086, 5.652], [4.414, 2.258, 5.144], [3.83, 0.898, 10.314], [9.629, 1.373, 11.99], [1.221, 1.483, 8.766], [6.127, 2.892, 8.319], [3.434, 6.524, 5.93], [4.928, 4.985, 11.717], [3.928, 3.719, 7.267], [5.436, 10.142, 5.536], [4.317, 1.161, 7.484], [8.194, 6.815, 6.404], [3.628, 3.622, 5.678], [8.135, 2.38, 6.995], [7.773, 8.34, 17.267], [0.884, 2.815, 6.262], [3.536, 6.479, 7.54], [10.334, 1.651, 9.498], [1.424, 10.497, 6.341], [8.848, 4.271, 8.508], [2.868, 0.084, 5.605], [5.616, 8.594, 6.099], [9.398, 3.669, 10.935], [0.703, 9.109, 6.023], [6.487, 7.248, 11.83], [3.673, 0.502, 11.892], [6.921, 9.001, 10.015], [10.112, 3.799, 6.174], [4.279, 2.371, 9.806], [3.606, 6.467, 9.194], [1.507, 2.741, 7.778], [2.878, 7.66, 9.985], [5.974, 9.81, 12.464], [6.934, 8.801, 11.633], [3.043, 5.067, 9.907], [9.518, 0.457, 19.599], [4.016, 0.544, 17.574], [9.513, 0.185, 21.785], [7.766, 9.569, 21.498], [7.814, 0.463, 17.617], [6.014, 9.247, 23.31], [7.764, 6.846, 21.306], [7.761, 1.596, 21.298], [9.394, 4.551, 17.924], [7.438, 5.231, 14.922], [6.0, 2.948, 19.578], [4.263, 8.1, 22.887], [9.379, 5.718, 19.614], [1.09, 1.37, 14.202], [0.762, 8.102, 22.89], [0.762, 4.323, 21.5], [2.783, 6.051, 15.902], [4.262, 9.57, 21.495], [7.762, 2.847, 22.884], [4.473, 3.21, 17.558], [7.763, 4.321, 21.498], [4.532, 5.718, 17.724], [7.728, 7.191, 19.214], [2.514, 1.554, 23.254], [2.517, 6.806, 23.263], [5.977, 8.218, 19.261], [6.013, 5.434, 21.789], [2.251, 3.472, 15.916], [9.532, 9.698, 17.63], [0.838, 0.556, 17.604], [4.26, 4.322, 21.499], [6.01, 6.806, 23.258], [6.012, 1.555, 23.252], [7.627, 5.842, 17.566], [9.434, 8.23, 19.267], [4.259, 6.847, 21.303], [3.951, 8.31, 17.501], [4.26, 1.596, 21.298], [9.509, 1.553, 23.257], [0.762, 9.571, 21.497], [2.512, 0.185, 21.783], [0.759, 6.849, 21.308], [9.63, 9.884, 15.679], [7.778, 1.749, 19.129], [7.764, 8.099, 22.889], [2.782, 4.592, 17.552], [2.511, 9.248, 23.31], [0.759, 1.598, 21.3], [4.261, 2.847, 22.884], [9.514, 9.246, 23.314], [9.51, 6.804, 23.266], [0.753, 7.019, 19.168], [9.512, 5.437, 21.792], [0.802, 1.708, 19.246], [0.761, 2.849, 22.886], [6.014, 0.184, 21.782], [2.511, 5.437, 21.791], [6.039, 4.348, 18.176], [0.755, 8.375, 17.627], [2.523, 0.445, 19.677], [0.8, 5.415, 17.887], [3.426, 7.913, 15.478], [4.224, 7.069, 19.211], [4.239, 1.842, 19.138], [6.012, 3.995, 23.312], [6.096, 5.693, 19.715], [9.854, 5.305, 13.652], [9.756, 2.952, 19.034], [9.863, 4.554, 15.959], [9.512, 3.994, 23.314], [2.378, 9.596, 18.008], [2.511, 3.995, 23.314], [1.612, 4.956, 14.457], [1.385, 7.374, 14.266], [2.632, 3.344, 12.034], [2.462, 8.198, 19.518], [2.822, 1.307, 15.661], [0.758, 9.825, 11.706], [2.352, 2.936, 18.863], [5.961, 0.484, 19.53], [1.433, 1.506, 12.152], [5.472, 7.853, 15.446], [3.69, 8.795, 13.402], [8.21, 7.894, 14.372], [2.59, 5.818, 12.51], [9.973, 7.308, 13.958], [4.489, 0.686, 14.355], [7.186, 7.0, 15.82], [2.641, 5.674, 19.582], [9.467, 0.951, 14.278], [5.924, 9.712, 17.689], [2.196, 7.919, 12.011], [7.71, 3.282, 17.706]]}, "notes_on_the_results": {"known_limit": "Where our DFT code holds a lanthanide's 4f shell in the core, it uses pslibrary's PAW files with an added f projector. That projector was set by agreement with VASP, so a repeat in VASP isn't wholly independent. "}, "run_times": ["melt and quench of 2 cells with the learned potential PET-MAD, 64 runs (165 atoms): 2,145 to 5,283 s each on 4 vCPUs (AMD EPYC, Intel Xeon).", "r²SCAN relaxation in our DFT code, 126 runs (165 atoms): 118 to 1,327 s each on 16 vCPUs (AMD EPYC, Intel Xeon).", "HSE06 single point in our DFT code, 4 runs (165 atoms): 868 to 1,175 s each on 16 vCPUs (AMD EPYC, Intel Xeon)."]}